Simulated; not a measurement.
{"formula": "Tl2PbCeSe4", "space_group": "P2/m", "property": "relaxed structure and formation energy", "method": {"name": "r²SCAN+rVV10", "program": "dft", "known_error": "On compounds with a large volume per atom in our tests, it missed measured formation enthalpies by 0.06 eV per atom and volumes by 1.7% on average. Its competing phases and elements may have used any of our builds. Put on one zero, their energies agreed within 0.13 meV per atom in nine of ten, but about one magnetic run in fifty ended in another state."}, "notes": ["A learned potential took the relaxation's first steps, and DFT finished it. No distortion of lower symmetry was looked for, except any that an order of spins or orbitals brings, so the crystal may be unstable against one.", "The values with spin–orbit coupling rest on a further run, with no atom moved. All the others leave it out. In our tests on four compounds of Pb, formation energies lay 0.12 eV per atom below measured enthalpies on average without the coupling, and 0.03 below with it.", "The hull is built from a list of measured and predicted phases of these elements, in the same method. Most of those were relaxed by a learned potential and then loosely by DFT, which in a few left the potential's cell as it was.", "Without spin–orbit coupling, which lowers free atoms of Tl, Pb, Bi and Po, the cohesive energy is too high.", "A label such as Tl1 counts that element's sites, in the structure's order.", "The formation energy is relative to hcp Tl, fcc Pb, fcc Ce and trigonal Se.", "Our list of phases has no other structure of this formula, so none was compared.", "r²SCAN leaves the 4f electron of trivalent Ce at the Fermi level, which can make an insulator a metal. A partly filled 4f shell has several states in r²SCAN, and a calculation can end in one that is up to 0.1 eV per atom above the lowest.", "Its two gaps alone don't show whether spin–orbit coupling has inverted the bands.", "Without spin–orbit coupling, the gap in r²SCAN+rVV10 of a compound of Pb, Bi or Po can be far wider than the real one, as it is in PbTe and Bi₂Te₃."], "caution": "Some of these results are doubtful; see the notes after them.", "structure": {"cell": {"a": 7.462, "b": 4.296, "c": 7.894, "beta": 107.97}, "sites": [["Tl", "1a", 0, 0, 0], ["Tl", "1e", 0.5, 0.5, 0], ["Pb", "1f", 0, 0.5, 0.5], ["Ce", "1g", 0.5, 0, 0.5], ["Se", "2m", 0.2607, 0, 0.7163], ["Se", "2n", 0.2785, 0.5, 0.2886]], "relaxed_in": "r²SCAN+rVV10", "before_relaxation": {"source": "a calculated one from the Alexandria database", "space_group": "P2/m", "cell": {"a": 7.565, "b": 4.349, "c": 7.996, "beta": 108.02}, "sites": [["Tl", "1a", 0, 0, 0], ["Tl", "1e", 0.5, 0.5, 0], ["Pb", "1f", 0, 0.5, 0.5], ["Ce", "1g", 0.5, 0, 0.5], ["Se", "2m", 0.2614, 0, 0.7145], ["Se", "2n", 0.2805, 0.5, 0.2913]]}}, "values": {"formation_energy_eV_per_atom": -1.048, "energy_above_hull_meV_per_atom": 14, "cohesive_energy_eV_per_atom": 3.92, "band_gap_eV": 0.17, "gap_is_direct": false, "least_direct_gap_eV": 0.22, "density_g_per_cm3": 7.4, "volume_Å3_per_atom": 30.09, "magnetic_order": "none", "formation_energy_with_spin_orbit_eV_per_atom": -0.988, "band_gap_with_spin_orbit_eV": 0.07, "least_direct_gap_with_spin_orbit_eV": 0.16, "dimensions_of_bonding": 3, "is_polar": false, "nearest_neighbours_Å": {"Ce–Se": 2.83, "Pb–Se": 3.04, "Tl–Se": 3.2}, "neighbours": {"Tl1": "6 Se (4 at 3.35 and 2 at 3.39 Å) [TlSe₆ octahedron, angles 80 to 100°]", "Tl2": "6 Se (2 at 3.20 and 4 at 3.22 Å) [TlSe₆ octahedron, angles 79 to 101°]", "Pb": "6 Se at 3.04 Å [PbSe₆ octahedron, angles 83 to 97°]", "Ce": "6 Se (2 at 2.83 and 4 at 2.90 Å) [CeSe₆ octahedron, angles 85 to 95°]", "Se1": "1 Ce at 2.83 Å, 2 Pb at 3.04 Å and 3 Tl (2 at 3.22 and 1 at 3.39 Å)", "Se2": "2 Ce at 2.90 Å, 1 Pb at 3.04 Å and 3 Tl (1 at 3.20 and 2 at 3.35 Å)"}, "lowest_mixture_of_other_formulas": [{"formula": "Tl3PbCe2Se6", "space_group": "C2/m", "share_of_atoms": 0.75, "formation_energy_eV_per_atom": -1.242, "structure_is_from": "Alexandria"}, {"formula": "PbSe", "space_group": "Fm-3m", "share_of_atoms": 0.125, "formation_energy_eV_per_atom": -0.669, "structure_is_from": "the Materials Project"}, {"formula": "TlSe", "space_group": "I4/mcm", "share_of_atoms": 0.125, "formation_energy_eV_per_atom": -0.371, "structure_is_from": "the Materials Project"}], "energy_above_that_mixture_meV_per_atom": 14}, "notes_on_the_results": {"notes": ["With a gap as narrow as this crystal's, r²SCAN+rVV10 can put the wrong valley lowest, as it does in Ge.", "Through its 6 Se, Tl1 shares edges with 6 Tl, 4 Pb and 2 Ce, and corners with 6 Ce. Through its 6 Se, Tl2 shares edges with 6 Tl, 2 Pb and 4 Ce, and corners with 6 Pb. Through its 6 Se, Pb shares edges with 6 Tl, 2 Pb and 4 Ce, and corners with 6 Tl. Through its 6 Se, Ce shares edges with 6 Tl, 4 Pb and 2 Ce, and corners with 6 Tl.", "No lower state came from starting with parallel or opposed spins.", "The band gap is indirect, from Γ to the zone-boundary point k = (0, 0.5, 0). The least direct gap lies at Γ. Here k is in the reciprocal axes of the conventional cell.", "Its Ce comes out tetravalent, with no moment, which is doubtful in a compound without N, O, F or Cl: in our tests Ce was trivalent in all 30 such compounds that had a gap and a measured structure, though most of their formulas ask for that. So the real crystal, if it exists, may have moments on Ce, and then a narrower gap or none, whatever the method's usual error."]}, "run_times": {"relaxation_and_ground_state": ["The learned potential PET-MAD, first guess at the structure, which DFT may not use (8 atoms): 14 s on 4 vCPUs (AMD EPYC).", "r²SCAN+rVV10 single point, 10 runs (8 atoms): from 5 s (54 k-points, light settings) to 25 s (192 k-points) on 4 vCPUs, summing to 2.1 min.", "r²SCAN+rVV10 single point, 7 runs (16 atoms, spin-polarised, light settings): from 8 s (30 k-points) to 25 s (36 k-points) on 16 vCPUs (Intel Xeon), summing to 79 s.", "r²SCAN+rVV10 relaxation, 2 runs (8 atoms): 9 s (168 k-points, 4 steps) and 16 s (80 k-points, 6 steps) on 16 vCPUs.", "r²SCAN+rVV10 single point with band energies (8 atoms, 100 k-points, bands at 145 k-points): 19 s on 16 vCPUs (Intel Xeon).", "r²SCAN+rVV10 single point with band energies (8 atoms, 100 k-points, bands at 42 k-points): 15 s on 4 vCPUs (Intel Xeon).", "r²SCAN+rVV10+SOC single point with band energies, 2 runs (8 atoms, 54 k-points): 8 s (bands at 11 k-points) and 9 s (with a search for the band edges over many further k-points) on 16 vCPUs (AMD EPYC).", "Together these used 48 vCPU-minutes."]}}